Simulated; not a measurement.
{"formula": "Cs2AcPuO6", "space_group": "Fm-3m", "property": "relaxed structure and formation energy", "method": {"name": "r²SCAN+U (U = 1 eV on Pu)", "program": "dft", "known_error": "On 18 oxides and halides of Np and Pu in our tests, each left out of the fit of its elements' energies, it missed measured formation enthalpies by 0.04 eV per atom on average, but, partly against estimated enthalpies, it put some halides 0.05 to 0.27 too low."}, "notes": ["A learned potential took the relaxation's first steps, and DFT finished it. No distortion of lower symmetry was looked for, except any that an order of spins or orbitals brings, so the crystal may be unstable against one.", "The values with spin–orbit coupling rest on a further run, with no atom moved and the spins started along c. All the others leave it out.", "The hull is built from a list of measured and predicted phases of these elements, in the same method. Most of those were relaxed by a learned potential and then loosely by DFT, which in a few left the potential's cell as it was.", "The energies of the metals with a U, and of O₂, F₂ and Cl₂, each have a shift that is fitted to measured formation enthalpies.", "The density takes Pu's mass number as 244.", "The formation energy is relative to bcc Cs, fcc Ac, Pu's fitted energy and O₂'s fitted energy.", "Our list of phases has no other structure of this formula, so none was compared.", "The moments on plutonium are the spins alone, without the orbital moment, which opposes the spin and is usually as large or larger. The real moments on plutonium, and their order, may be quite different, or they may vanish.", "Actinium and plutonium have no stable isotopes, so this crystal is radioactive.", "Its gap is called direct or indirect in the zone of the magnetic cell, which is twice as large as the crystal's primitive cell and folds its bands.", "The formation energy isn't corrected for spin–orbit coupling.", "In our tests on NpO₂ and PuO₂, the gap in r²SCAN+U was 0.9 to 1.4 eV too narrow (against the measured gaps in McCleskey et al., J. Appl. Phys. 113, 013515, 2013).", "With spin–orbit coupling a gap in r²SCAN+U is usually too narrow, so it needn't be nearer the real one than the gap without.", "r²SCAN+U can choose the wrong magnetic order, or give one to a crystal that really has none."], "caution": "Some of these results are doubtful; see the notes after them.", "values": {"formation_energy_eV_per_atom": -2.652, "energy_above_hull_meV_per_atom": 9, "band_gap_eV": 2.05, "gap_is_direct": false, "least_direct_gap_eV": 2.06, "density_g_per_cm3": 7.44, "volume_Å3_per_atom": 18.59, "magnetic_order": "antiferromagnetic", "kind_of_order_is_decided_in_this_method": true, "net_moment_μB_per_formula_unit": 0.0, "band_gap_with_spin_orbit_eV": 1.48, "dimensions_of_bonding": 3, "is_polar": false, "nearest_neighbours_Å": {"Pu–O": 2.02, "Ac–O": 2.51, "Cs–O": 3.21}, "neighbours": {"Cs": "12 O at 3.21 Å [CsO₁₂ cuboctahedron]", "Ac": "6 O at 2.51 Å [AcO₆ octahedron]", "Pu": "6 O at 2.02 Å [PuO₆ octahedron]", "O": "1 Pu at 2.02 Å, 1 Ac at 2.51 Å and 4 Cs at 3.21 Å"}, "shortest_distances_of_other_pairs_Å": {"Cs–Ac": 3.92, "Cs–Pu": 3.92}, "lowest_mixture_of_other_formulas": [{"formula": "Cs2PuO4", "space_group": "I4/mmm", "share_of_atoms": 0.7, "formation_energy_eV_per_atom": -2.437, "structure_is_from": "the Materials Project"}, {"formula": "Ac2O2(O2)", "space_group": "C2/m", "share_of_atoms": 0.3, "formation_energy_eV_per_atom": -3.186, "structure_is_by_analogy": true}], "energy_above_that_mixture_meV_per_atom": 9}, "structure": {"cell": {"a": 9.059}, "sites": [["Cs", "8c", 0.25, 0.25, 0.25], ["Ac", "4a", 0, 0, 0], ["Pu", "4b", 0.5, 0.5, 0.5], ["O", "24e", 0.2771, 0, 0]], "relaxed_in": "r²SCAN+U (U = 1 eV on Pu)", "before_relaxation": {"source": "a calculated one from the Alexandria database", "space_group": "Fm-3m", "cell": {"a": 9.13}, "sites": [["Cs", "8c", 0.25, 0.25, 0.25], ["Ac", "4a", 0, 0, 0], ["Pu", "4b", 0.5, 0.5, 0.5], ["O", "24e", 0.2766, 0, 0]]}}, "notes_on_the_results": {"notes": ["Through its 6 O, Ac shares corners with 6 Pu. Through its 6 O, Pu shares corners with 6 Ac. That count leaves out Cs.", "The relaxed crystal is itself among the listed phases, one from Alexandria.", "Occupations of the f shells' natural orbitals, out of 1 for each spin, with U = 1 eV on Pu: Pu, majority 0.99, 0.52 × 3, 0.22 × 3 and minority 0.35 × 3, 0.19 × 3, 0.00. These 5f orbitals are found without spin–orbit coupling, which would mix them, so the real states are combinations of them.", "The electrons with a U may settle in several states, and this is the lowest that a search found in this cell."]}, "run_times": {"relaxation_and_ground_state": ["The learned potential PET-OMat, first guess at the structure, which DFT may not use (10 atoms): 8 s on 4 vCPUs (AMD EPYC).", "r²SCAN+U single point, 10 runs: from 6 s (10 atoms, 4×4×4 k-mesh, light settings) to 26 s (10 atoms, 6×6×6 k-mesh, spin-polarised) on 4 vCPUs, summing to 3.0 min.", "r²SCAN+U single point (20 atoms, 108 k-points, spin-polarised): 12 s on 16 vCPUs (AMD EPYC).", "r²SCAN+U search for the lowest filling of the orbitals, 2 runs (16 k-points, spin-polarised, light settings): 8 s (20 atoms) and 37 s (10 atoms) on 4 vCPUs.", "r²SCAN+U relaxation (10 atoms, 4×4×4 k-mesh, spin-polarised, 4 steps): 43 s on 4 vCPUs (Intel Xeon).", "r²SCAN+U single point with band energies, 2 runs (20 atoms, 108 k-points, spin-polarised): 16 s (bands at 39 k-points) and 34 s (bands at 19 k-points) on 16 vCPUs.", "r²SCAN+U single point with band energies (20 atoms, 25 k-points, bands at 8 k-points, spin-polarised): 35 s on 4 vCPUs (Intel Xeon).", "r²SCAN+U+SOC single point with band energies, 2 runs (20 atoms, 25 k-points): 2.5 min (bands at 8 k-points) and 22 min (with a search for the band edges over many further k-points) on 16 vCPUs (Intel Xeon).", "Together these used 7.2 vCPU-hours."]}}